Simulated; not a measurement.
{"formula": "Rh6SnSb", "space_group": "Fm-3m", "property": "electric field gradients and quadrupole couplings", "method": {"name": "r²SCAN", "program": "dft", "known_error": "In our tests on 74 crystals, 83 quadrupole couplings of various elements lay typically 10% from the measured ones, and within 25% four times in five, though small ones can be far off."}, "notes": ["The gradients are for atoms at rest. Vzz is the tensor's principal value of largest size.", "Spin–orbit coupling is left out, which can move the gradients at and beside Sn and Sb. In our tests it moved some heavy elements' by next to nothing, and Bi's in Bi₂Se₃ by over half."], "values": {"sites": {"Rh": {"Vzz_1e21_V_per_m2": -4.1, "asymmetry": 0.62, "Vzz_axis": "along ⟨100⟩"}, "Sn": {"Vzz_1e21_V_per_m2": 0.0}, "Sb": {"Vzz_1e21_V_per_m2": 0.0}}}, "structure": {"cell": {"a": 7.85}, "sites": [["Rh", "24d", 0, 0.25, 0.25], ["Sn", "4a", 0, 0, 0], ["Sb", "4b", 0.5, 0.5, 0.5]], "relaxed_in": "r²SCAN", "starting_structure": "a calculated one, made by putting other elements into a structure from the Materials Project or the Crystallography Open Database and relaxing it with the learned potential PET-OMat"}, "ground_state": {"method": "r²SCAN", "program": "dft", "energy_above_hull_meV_per_atom": 33, "magnetic_order": "none"}, "notes_on_the_results": {"notes": ["By Löwdin's projections, Rh's d orbitals hold 8.33 electrons, and dxy + dx²−y² − (dxz + dyz)/2 − dz² is +0.03, with z along the axis of Vzz. These counts move charge from anions to cations, so they compare only between sites with like neighbours, and to about 0.03 electron. A positive imbalance makes Vzz more positive, but uneven p orbitals, which aren't counted, often outweigh it."]}, "run_times": {"this_property": ["r²SCAN single point with electric field gradients, 2 runs (8 atoms): 12 s (12×12×12 k-mesh) and 17 s (15×15×15 k-mesh) on 4 vCPUs (AMD EPYC).", "r²SCAN single point (8 atoms, 9×9×9 k-mesh): 10 s on 4 vCPUs (AMD EPYC).", "Together these used 2.6 vCPU-minutes."]}}